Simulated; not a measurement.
{"material": "amorphous Si₀.₉Tm₀.₁O₁.₉₅ on 4H-SiC", "family": "amorphous insulators on GaN and silicon carbide", "design": {"channel": "4H-SiC", "host": "Si", "guest": "Tm", "share": 0.1, "nitrogen": 0}, "what": "one periodic stack of amorphous Si₀.₉Tm₀.₁O₁.₉₅ and 4H-SiC(0001), with two interfaces", "formula": "Tm4C120H24O82Si152", "method": "Quenched from the melt with the learned potential PET-MAD, and partly relaxed in r²SCAN (our DFT code) with the channel's inner planes held. The barriers use this stack's line-up, HSE06 edges for the channel, and dielectric-dependent PBE0 edges for the vibrating glass. The channel is two mirrored halves, whose backs are capped with hydrogen and face each other across a gap.", "check_against_measurements": {"summary": "Barriers for holes were compared with 18 photoemission values from three groups, mostly of simple oxides on GaN. A change of insulator within one group's values was 0.63 eV off, against 1.03 eV for predicting no change, but among the metal oxides alone it was hardly better than predicting no change. Barriers for electrons failed the same check (1.6 eV off, no better than no change), and oxynitrides, the interface's own dipole and the other properties are unchecked.", "properties": {"barrier for holes": {"bar": "missed, with an error in a change of 0.63 eV, where 0.5 was allowed and predicting no change gives 1.03", "least_change_taken_as_resolved": "0.65 eV"}}, "failed": {"barrier for electrons": "an error in a change of 1.63 eV, against a bar of 0.50 and 1.60 for predicting no change"}}, "known_limit": "Against 12 measured cases on GaN and SiC, ten of this method's conduction edges were within about 0.8 eV, as often high as low. MgO's was about 3 eV too low, and that of an oxide of Al and Ti 1.5 eV too high. So a change in the barrier for electrons between insulators was no better than predicting none. Where our DFT code holds a lanthanide's 4f shell in the core, it uses pslibrary's PAW files with an added f projector. That projector was set by agreement with VASP, so a repeat in VASP isn't wholly independent.", "caveats": ["The learned potential treated Tm as Lu. DFT has Tm with its 4f shell in the core, so the edges leave out any 4f levels.", "By our own rule, a cell is partly crystallised if its cations' strongest Bragg peak is over half a perfect crystal's. Glassy ones have 0.15 to 0.4 of it, and some lie between.", "The hybrid's gaps of these glasses can miss those of real films by about 2 eV either way. Silica's is 9.9 eV against a measured 8.9 (Afanas'ev and Stesmans, 2000), and MgO's barriers on GaN are 2.3 eV for holes and 0.1 for electrons, against a measured 1.2 and 2.8 (Supardan and colleagues, 2019)."], "against_photoemission": "This very pair wasn't compared. In the check's SiO₂ on 4H-SiC, the insulator's conduction edge over the channel's valence edge is 0.13 eV above one group's measured value, and the barrier for holes is 0.88 eV above one group's measured value. This design may miss by another amount.", "quench_ps": 13.8, "partly_crystallised": false, "strongest_bragg_peak_of_the_cations": 0.207, "barriers_ev": {"electrons": 3.157, "holes": 2.635}, "r2scan_gap_at_one_k_point_ev": 1.894, "largest_force_left_ev_angstrom": 0.083, "structure_from_learned_potential": {"lattice_angstrom": [[9.228, 5.328, 0.0], [-9.228, 5.328, 0.0], [0.0, 0.0, 44.49]], "sites_fractional": [["Si", 0.0002, 0.5023, 0.6082], ["Si", 0.1691, 0.8374, 0.6166], ["Si", 0.9998, 0.0055, 0.6166], ["Si", 0.1665, 0.3309, 0.6146], ["Si", 0.3284, 0.6613, 0.6171], ["Si", 0.3339, 0.1704, 0.6162], ["Si", 0.4951, 0.4987, 0.6162], ["Si", 0.664, 0.8318, 0.6183], ["Si", 0.5036, 0.012, 0.6172], ["Si", 0.6689, 0.3432, 0.6163], ["Si", 0.8309, 0.6693, 0.6173], ["Si", 0.828, 0.1671, 0.6136], ["C", 0.1672, 0.6689, 0.6017], ["C", 0.3352, 0.0034, 0.6021], ["C", 0.1655, 0.1662, 0.6009], ["C", 0.3295, 0.4994, 0.6011], ["C", 0.4973, 0.8356, 0.6049], ["C", 0.5011, 0.3355, 0.6016], ["C", 0.6648, 0.6679, 0.6026], ["C", 0.8305, 0.9995, 0.6024], ["C", 0.6667, 0.1744, 0.601], ["C", 0.8349, 0.5058, 0.6013], ["C", 0.9987, 0.8363, 0.6036], ["C", 0.9991, 0.3338, 0.6015], ["Si", 0.1675, 0.6676, 0.5586], ["Si", 0.3341, 0.0011, 0.5597], ["Si", 0.1668, 0.1662, 0.559], ["Si", 0.3331, 0.4998, 0.5592], ["Si", 0.4997, 0.8337, 0.5606], ["Si", 0.5, 0.3332, 0.5595], ["Si", 0.6664, 0.6674, 0.56], ["Si", 0.8324, 0.9988, 0.5596], ["Si", 0.6655, 0.1677, 0.559], ["Si", 0.8328, 0.501, 0.5584], ["Si", 0.9995, 0.8345, 0.5601], ["Si", 0.0, 0.3331, 0.5583], ["C", 0.1667, 0.5, 0.5453], ["C", 0.3333, 0.8333, 0.5453], ["C", 0.1667, 1.0, 0.5453], ["C", 0.3333, 0.3333, 0.5453], ["C", 0.5, 0.6667, 0.5453], ["C", 0.5, 0.1667, 0.5453], ["C", 0.6667, 0.5, 0.5453], ["C", 0.8333, 0.8333, 0.5453], ["C", 0.6667, 1.0, 0.5453], ["C", 0.8333, 0.3333, 0.5453], ["C", 0.0, 0.6667, 0.5453], ["C", 0.0, 0.1667, 0.5453], ["Si", 0.1667, 0.5, 0.5028], ["Si", 0.3333, 0.8333, 0.5028], ["Si", 0.1667, 1.0, 0.5028], ["Si", 0.3333, 0.3333, 0.5028], ["Si", 0.5, 0.6667, 0.5028], ["Si", 0.5, 0.1667, 0.5028], ["Si", 0.6667, 0.5, 0.5028], ["Si", 0.8333, 0.8333, 0.5028], ["Si", 0.6667, 1.0, 0.5028], ["Si", 0.8333, 0.3333, 0.5028], ["Si", 0.0, 0.6667, 0.5028], ["Si", 0.0, 0.1667, 0.5028], ["C", 0.1667, 0.6667, 0.4886], ["C", 0.3333, 0.0, 0.4886], ["C", 0.1667, 0.1667, 0.4886], ["C", 0.3333, 0.5, 0.4886], ["C", 0.5, 0.8333, 0.4886], ["C", 0.5, 0.3333, 0.4886], ["C", 0.6667, 0.6667, 0.4886], ["C", 0.8333, 0.0, 0.4886], ["C", 0.6667, 0.1667, 0.4886], ["C", 0.8333, 0.5, 0.4886], ["C", 0.0, 0.8333, 0.4886], ["C", 0.0, 0.3333, 0.4886], ["Si", 0.1667, 0.6667, 0.4462], ["Si", 0.3333, 0.0, 0.4462], ["Si", 0.1667, 0.1667, 0.4462], ["Si", 0.3333, 0.5, 0.4462], ["Si", 0.5, 0.8333, 0.4462], ["Si", 0.5, 0.3333, 0.4462], ["Si", 0.6667, 0.6667, 0.4462], ["Si", 0.8333, 0.0, 0.4462], ["Si", 0.6667, 0.1667, 0.4462], ["Si", 0.8333, 0.5, 0.4462], ["Si", 0.0, 0.8333, 0.4462], ["Si", 0.0, 0.3333, 0.4462], ["C", 1.0, 0.5, 0.4322], ["C", 0.1667, 0.8333, 0.4322], ["C", 0.0, 0.0, 0.4322], ["C", 0.1667, 0.3333, 0.4322], ["C", 0.3333, 0.6667, 0.4322], ["C", 0.3333, 0.1667, 0.4322], ["C", 0.5, 0.5, 0.4322], ["C", 0.6667, 0.8333, 0.4322], ["C", 0.5, 1.0, 0.4322], ["C", 0.6667, 0.3333, 0.4322], ["C", 0.8333, 0.6667, 0.4322], ["C", 0.8333, 0.1667, 0.4322], ["Si", 1.0, 0.5, 0.3896], ["Si", 0.1667, 0.8333, 0.3896], ["Si", 0.0, 0.0, 0.3896], ["Si", 0.1667, 0.3333, 0.3896], ["Si", 0.3333, 0.6667, 0.3896], ["Si", 0.3333, 0.1667, 0.3896], ["Si", 0.5, 0.5, 0.3896], ["Si", 0.6667, 0.8333, 0.3896], ["Si", 0.5, 1.0, 0.3896], ["Si", 0.6667, 0.3333, 0.3896], ["Si", 0.8333, 0.6667, 0.3896], ["Si", 0.8333, 0.1667, 0.3896], ["C", 0.1667, 0.6667, 0.3754], ["C", 0.3333, 0.0, 0.3754], ["C", 0.1667, 0.1667, 0.3754], ["C", 0.3333, 0.5, 0.3754], ["C", 0.5, 0.8333, 0.3754], ["C", 0.5, 0.3333, 0.3754], ["C", 0.6667, 0.6667, 0.3754], ["C", 0.8333, 0.0, 0.3754], ["C", 0.6667, 0.1667, 0.3754], ["C", 0.8333, 0.5, 0.3754], ["C", 0.0, 0.8333, 0.3754], ["C", 0.0, 0.3333, 0.3754], ["H", 0.1667, 0.6667, 0.3514], ["H", 0.3333, 0.0, 0.3514], ["H", 0.1667, 0.1667, 0.3514], ["H", 0.3333, 0.5, 0.3514], ["H", 0.5, 0.8333, 0.3514], ["H", 0.5, 0.3333, 0.3514], ["H", 0.6667, 0.6667, 0.3514], ["H", 0.8333, 0.0, 0.3514], ["H", 0.6667, 0.1667, 0.3514], ["H", 0.8333, 0.5, 0.3514], ["H", 0.0, 0.8333, 0.3514], ["H", 0.0, 0.3333, 0.3514], ["Si", 0.998, 0.5004, 0.9999], ["Si", 0.1708, 0.8393, 0.9989], ["Si", 0.0038, 0.0044, 0.0005], ["Si", 0.1686, 0.3337, 0.0008], ["Si", 0.3317, 0.6658, 0.0015], ["Si", 0.3338, 0.17, 0.002], ["Si", 0.4986, 0.502, 0.0012], ["Si", 0.66, 0.8298, 0.999], ["Si", 0.4975, 0.0026, 0.9988], ["Si", 0.6724, 0.3437, 0.9988], ["Si", 0.8322, 0.6731, 0.0005], ["Si", 0.838, 0.1699, 0.9978], ["C", 0.1654, 0.6688, 0.013], ["C", 0.3345, 0.0031, 0.0146], ["C", 0.1672, 0.1688, 0.0161], ["C", 0.332, 0.4999, 0.0154], ["C", 0.4987, 0.8366, 0.014], ["C", 0.5031, 0.3367, 0.0136], ["C", 0.6651, 0.6687, 0.0149], ["C", 0.8311, 0.9989, 0.0119], ["C", 0.6689, 0.1707, 0.0114], ["C", 0.8354, 0.5063, 0.0144], ["C", 0.0028, 0.8368, 0.0134], ["C", 0.0012, 0.3348, 0.0137], ["Si", 0.1662, 0.6671, 0.0563], ["Si", 0.3334, 0.0001, 0.0568], ["Si", 0.1666, 0.167, 0.0575], ["Si", 0.3329, 0.4997, 0.0572], ["Si", 0.5001, 0.8343, 0.0565], ["Si", 0.501, 0.3341, 0.0565], ["Si", 0.6663, 0.6672, 0.0569], ["Si", 0.8325, 0.9997, 0.0558], ["Si", 0.6672, 0.1674, 0.0555], ["Si", 0.8336, 0.5011, 0.0566], ["Si", 0.0009, 0.834, 0.0564], ["Si", 0.0, 0.3333, 0.0564], ["C", 0.1667, 0.5, 0.0706], ["C", 0.3333, 0.8333, 0.0706], ["C", 0.1667, 1.0, 0.0706], ["C", 0.3333, 0.3333, 0.0706], ["C", 0.5, 0.6667, 0.0706], ["C", 0.5, 0.1667, 0.0706], ["C", 0.6667, 0.5, 0.0706], ["C", 0.8333, 0.8333, 0.0706], ["C", 0.6667, 1.0, 0.0706], ["C", 0.8333, 0.3333, 0.0706], ["C", 0.0, 0.6667, 0.0706], ["C", 0.0, 0.1667, 0.0706], ["Si", 0.1667, 0.5, 0.1132], ["Si", 0.3333, 0.8333, 0.1132], ["Si", 0.1667, 1.0, 0.1132], ["Si", 0.3333, 0.3333, 0.1132], ["Si", 0.5, 0.6667, 0.1132], ["Si", 0.5, 0.1667, 0.1132], ["Si", 0.6667, 0.5, 0.1132], ["Si", 0.8333, 0.8333, 0.1132], ["Si", 0.6667, 1.0, 0.1132], ["Si", 0.8333, 0.3333, 0.1132], ["Si", 0.0, 0.6667, 0.1132], ["Si", 0.0, 0.1667, 0.1132], ["C", 0.1667, 0.6667, 0.1274], ["C", 0.3333, 0.0, 0.1274], ["C", 0.1667, 0.1667, 0.1274], ["C", 0.3333, 0.5, 0.1274], ["C", 0.5, 0.8333, 0.1274], ["C", 0.5, 0.3333, 0.1274], ["C", 0.6667, 0.6667, 0.1274], ["C", 0.8333, 0.0, 0.1274], ["C", 0.6667, 0.1667, 0.1274], ["C", 0.8333, 0.5, 0.1274], ["C", 0.0, 0.8333, 0.1274], ["C", 0.0, 0.3333, 0.1274], ["Si", 0.1667, 0.6667, 0.1698], ["Si", 0.3333, 0.0, 0.1698], ["Si", 0.1667, 0.1667, 0.1698], ["Si", 0.3333, 0.5, 0.1698], ["Si", 0.5, 0.8333, 0.1698], ["Si", 0.5, 0.3333, 0.1698], ["Si", 0.6667, 0.6667, 0.1698], ["Si", 0.8333, 0.0, 0.1698], ["Si", 0.6667, 0.1667, 0.1698], ["Si", 0.8333, 0.5, 0.1698], ["Si", 0.0, 0.8333, 0.1698], ["Si", 0.0, 0.3333, 0.1698], ["C", 1.0, 0.5, 0.1838], ["C", 0.1667, 0.8333, 0.1838], ["C", 0.0, 0.0, 0.1838], ["C", 0.1667, 0.3333, 0.1838], ["C", 0.3333, 0.6667, 0.1838], ["C", 0.3333, 0.1667, 0.1838], ["C", 0.5, 0.5, 0.1838], ["C", 0.6667, 0.8333, 0.1838], ["C", 0.5, 1.0, 0.1838], ["C", 0.6667, 0.3333, 0.1838], ["C", 0.8333, 0.6667, 0.1838], ["C", 0.8333, 0.1667, 0.1838], ["Si", 1.0, 0.5, 0.2264], ["Si", 0.1667, 0.8333, 0.2264], ["Si", 0.0, 0.0, 0.2264], ["Si", 0.1667, 0.3333, 0.2264], ["Si", 0.3333, 0.6667, 0.2264], ["Si", 0.3333, 0.1667, 0.2264], ["Si", 0.5, 0.5, 0.2264], ["Si", 0.6667, 0.8333, 0.2264], ["Si", 0.5, 1.0, 0.2264], ["Si", 0.6667, 0.3333, 0.2264], ["Si", 0.8333, 0.6667, 0.2264], ["Si", 0.8333, 0.1667, 0.2264], ["C", 0.1667, 0.6667, 0.2406], ["C", 0.3333, 0.0, 0.2406], ["C", 0.1667, 0.1667, 0.2406], ["C", 0.3333, 0.5, 0.2406], ["C", 0.5, 0.8333, 0.2406], ["C", 0.5, 0.3333, 0.2406], ["C", 0.6667, 0.6667, 0.2406], ["C", 0.8333, 0.0, 0.2406], ["C", 0.6667, 0.1667, 0.2406], ["C", 0.8333, 0.5, 0.2406], ["C", 0.0, 0.8333, 0.2406], ["C", 0.0, 0.3333, 0.2406], ["H", 0.1667, 0.6667, 0.2646], ["H", 0.3333, 0.0, 0.2646], ["H", 0.1667, 0.1667, 0.2646], ["H", 0.3333, 0.5, 0.2646], ["H", 0.5, 0.8333, 0.2646], ["H", 0.5, 0.3333, 0.2646], ["H", 0.6667, 0.6667, 0.2646], ["H", 0.8333, 0.0, 0.2646], ["H", 0.6667, 0.1667, 0.2646], ["H", 0.8333, 0.5, 0.2646], ["H", 0.0, 0.8333, 0.2646], ["H", 0.0, 0.3333, 0.2646], ["O", 0.0972, 0.4414, 0.8521], ["Si", 0.3347, 0.9276, 0.9398], ["O", 0.0645, 0.2234, 0.7815], ["O", 0.2691, 0.4518, 0.7015], ["O", 0.4752, 0.4871, 0.6512], ["O", 0.9194, 0.963, 0.7614], ["O", 0.3862, 0.9716, 0.8362], ["O", 0.6252, 0.7987, 0.9623], ["O", 0.7652, 0.0321, 0.9131], ["O", 0.0104, 0.2712, 0.9062], ["O", 0.0364, 0.6382, 0.7527], ["O", 0.2428, 0.3499, 0.875], ["Si", 0.8596, 0.197, 0.9249], ["Si", 0.8419, 0.4419, 0.9411], ["O", 0.881, 0.8508, 0.9159], ["O", 0.1101, 0.7979, 0.8159], ["O", 0.1835, 0.1565, 0.9157], ["O", 0.8008, 0.308, 0.9185], ["Si", 0.0629, 0.1743, 0.675], ["Si", 0.6433, 0.2828, 0.7788], ["O", 0.8211, 0.6862, 0.7479], ["Si", 0.9525, 0.6863, 0.7287], ["O", 0.6938, 0.3758, 0.6525], ["Si", 0.4216, 0.0757, 0.7399], ["O", 0.4769, 0.9978, 0.9619], ["O", 0.6433, 0.7855, 0.7646], ["Si", 0.0289, 0.7137, 0.8454], ["Si", 0.9738, 0.4791, 0.7657], ["Si", 0.7498, 0.5149, 0.6782], ["O", 0.8023, 0.0443, 0.8037], ["O", 0.671, 0.007, 0.6961], ["O", 0.3435, 0.3075, 0.8223], ["Si", 0.3827, 0.7614, 0.7274], ["O", 0.046, 0.4656, 0.7963], ["O", 0.3025, 0.632, 0.6529], ["O", 0.3908, 0.1285, 0.7081], ["O", 0.6297, 0.1593, 0.8018], ["O", 0.9801, 0.485, 0.9633], ["O", 0.0039, 0.0253, 0.6543], ["Si", 0.4302, 0.396, 0.7906], ["O", 0.5098, 0.5267, 0.8618], ["O", 0.237, 0.6818, 0.7072], ["O", 0.9677, 0.2099, 0.6986], ["O", 0.4566, 0.6298, 0.9147], ["Si", 0.6517, 0.8488, 0.6911], ["O", 0.7629, 0.2743, 0.6953], ["O", 0.6669, 0.5878, 0.9117], ["O", 0.187, 0.5473, 0.9027], ["O", 0.9928, 0.3872, 0.737], ["O", 0.9194, 0.0217, 0.8696], ["Si", 0.2784, 0.1162, 0.8933], ["Si", 0.464, 0.8797, 0.8398], ["O", 0.6958, 0.3782, 0.9625], ["Si", 0.258, 0.7099, 0.8892], ["O", 0.7756, 0.8442, 0.7108], ["O", 0.4964, 0.7421, 0.7056], ["Si", 0.1284, 0.3979, 0.8848], ["Si", 0.8213, 0.6868, 0.928], ["O", 0.3144, 0.0533, 0.767], ["O", 0.8855, 0.5596, 0.702], ["O", 0.0295, 0.0122, 0.8172], ["Tm", 0.2009, 0.9802, 0.6855], ["Si", 0.7875, 0.8171, 0.7466], ["O", 0.0446, 0.464, 0.6774], ["Si", 0.2218, 0.556, 0.6843], ["Si", 0.9521, 0.0643, 0.791], ["O", 0.1745, 0.3139, 0.9639], ["Si", 0.9747, 0.4288, 0.8301], ["Si", 0.7262, 0.1166, 0.823], ["O", 0.5852, 0.2023, 0.7474], ["Si", 0.8057, 0.9252, 0.8957], ["Tm", 0.1537, 0.2917, 0.7396], ["O", 0.1671, 0.164, 0.7], ["O", 0.3841, 0.749, 0.8642], ["O", 0.4903, 0.5157, 0.9646], ["O", 0.1723, 0.0287, 0.8644], ["O", 0.1918, 0.8568, 0.962], ["O", 0.1332, 0.7335, 0.8741], ["O", 0.6318, 0.0009, 0.8485], ["O", 0.9277, 0.784, 0.8557], ["O", 0.4222, 0.9242, 0.7335], ["Si", 0.4777, 0.6506, 0.9503], ["O", 0.5367, 0.0574, 0.6535], ["O", 0.3514, 0.3503, 0.7588], ["Tm", 0.4055, 0.3468, 0.6884], ["O", 0.3662, 0.6721, 0.7581], ["O", 0.3267, 0.1724, 0.6522], ["O", 0.3195, 0.1725, 0.9654], ["O", 0.8247, 0.6915, 0.9644], ["O", 0.3331, 0.8067, 0.9185], ["O", 0.6185, 0.4816, 0.6992], ["Tm", 0.2565, 0.0163, 0.8112], ["Si", 0.3793, 0.3623, 0.8575], ["O", 0.8949, 0.588, 0.9213], ["O", 0.0568, 0.8412, 0.7157], ["O", 0.9224, 0.5422, 0.839], ["O", 0.475, 0.5618, 0.7978], ["O", 0.4128, 0.2512, 0.8763], ["O", 0.8575, 0.1788, 0.9613], ["O", 0.1805, 0.8345, 0.6519], ["O", 0.0301, 0.0288, 0.9641], ["O", 0.6675, 0.7956, 0.8792], ["O", 0.8062, 0.4077, 0.7729], ["Si", 0.5718, 0.6315, 0.8905], ["O", 0.8195, 0.1668, 0.6499], ["Si", 0.4919, 0.7075, 0.7832], ["Si", 0.0053, 0.9575, 0.8522], ["Si", 0.9346, 0.3467, 0.7018], ["O", 0.34, 0.6545, 0.965], ["O", 0.5642, 0.3659, 0.7917], ["O", 0.3397, 0.0385, 0.9144], ["O", 0.1453, 0.3065, 0.6509], ["Si", 0.1763, 0.1701, 0.9512], ["O", 0.8197, 0.6517, 0.6537], ["Si", 0.687, 0.1297, 0.6737], ["O", 0.6655, 0.8279, 0.6551], ["O", 0.8459, 0.2679, 0.8368], ["O", 0.48, 0.8069, 0.8086]]}, "structure_after_r2scan": {"lattice_angstrom": [[9.228, 5.328, 0.0], [-9.228, 5.328, 0.0], [0.0, 0.0, 44.49]], "sites_fractional": [["Si", 0.0005, 0.5003, 0.6089], ["Si", 0.1687, 0.8336, 0.6166], ["Si", 0.0003, 0.0027, 0.6163], ["Si", 0.1668, 0.3283, 0.6146], ["Si", 0.3284, 0.6584, 0.6173], ["Si", 0.3345, 0.1674, 0.6162], ["Si", 0.4955, 0.496, 0.6164], ["Si", 0.6646, 0.8291, 0.6182], ["Si", 0.5037, 0.0083, 0.6174], ["Si", 0.6694, 0.34, 0.6162], ["Si", 0.8314, 0.6666, 0.6174], ["Si", 0.8282, 0.1642, 0.6137], ["C", 0.1674, 0.6661, 0.6015], ["C", 0.3353, 0.0006, 0.6022], ["C", 0.1662, 0.1642, 0.6008], ["C", 0.3302, 0.4972, 0.6013], ["C", 0.4977, 0.8329, 0.605], ["C", 0.5014, 0.3333, 0.6016], ["C", 0.6653, 0.6656, 0.6027], ["C", 0.8309, 0.9974, 0.6023], ["C", 0.6669, 0.1715, 0.6011], ["C", 0.8353, 0.5034, 0.6013], ["C", 0.9989, 0.834, 0.6035], ["C", 0.9992, 0.3317, 0.6017], ["Si", 0.1673, 0.667, 0.5588], ["Si", 0.3342, 0.0006, 0.5599], ["Si", 0.1671, 0.1659, 0.5591], ["Si", 0.3332, 0.4994, 0.5594], ["Si", 0.4995, 0.833, 0.5607], ["Si", 0.5001, 0.3327, 0.5597], ["Si", 0.6665, 0.6668, 0.5601], ["Si", 0.8324, 0.9983, 0.5597], ["Si", 0.6655, 0.1673, 0.5592], ["Si", 0.8331, 0.5007, 0.5586], ["Si", 0.9995, 0.834, 0.5602], ["Si", 0.0, 0.3329, 0.5584], ["C", 0.1667, 0.5, 0.5453], ["C", 0.3333, 0.8333, 0.5453], ["C", 0.1667, 1.0, 0.5453], ["C", 0.3333, 0.3333, 0.5453], ["C", 0.5, 0.6667, 0.5453], ["C", 0.5, 0.1667, 0.5453], ["C", 0.6667, 0.5, 0.5453], ["C", 0.8333, 0.8333, 0.5453], ["C", 0.6667, 1.0, 0.5453], ["C", 0.8333, 0.3333, 0.5453], ["C", 0.0, 0.6667, 0.5453], ["C", 0.0, 0.1667, 0.5453], ["Si", 0.1667, 0.5, 0.5028], ["Si", 0.3333, 0.8333, 0.5028], ["Si", 0.1667, 1.0, 0.5028], ["Si", 0.3333, 0.3333, 0.5028], ["Si", 0.5, 0.6667, 0.5028], ["Si", 0.5, 0.1667, 0.5028], ["Si", 0.6667, 0.5, 0.5028], ["Si", 0.8333, 0.8333, 0.5028], ["Si", 0.6667, 1.0, 0.5028], ["Si", 0.8333, 0.3333, 0.5028], ["Si", 0.0, 0.6667, 0.5028], ["Si", 0.0, 0.1667, 0.5028], ["C", 0.1667, 0.6667, 0.4886], ["C", 0.3333, 0.0, 0.4886], ["C", 0.1667, 0.1667, 0.4886], ["C", 0.3333, 0.5, 0.4886], ["C", 0.5, 0.8333, 0.4886], ["C", 0.5, 0.3333, 0.4886], ["C", 0.6667, 0.6667, 0.4886], ["C", 0.8333, 0.0, 0.4886], ["C", 0.6667, 0.1667, 0.4886], ["C", 0.8333, 0.5, 0.4886], ["C", 0.0, 0.8333, 0.4886], ["C", 0.0, 0.3333, 0.4886], ["Si", 0.1667, 0.6667, 0.4462], ["Si", 0.3333, 0.0, 0.4462], ["Si", 0.1667, 0.1667, 0.4462], ["Si", 0.3333, 0.5, 0.4462], ["Si", 0.5, 0.8333, 0.4462], ["Si", 0.5, 0.3333, 0.4462], ["Si", 0.6667, 0.6667, 0.4462], ["Si", 0.8333, 0.0, 0.4462], ["Si", 0.6667, 0.1667, 0.4462], ["Si", 0.8333, 0.5, 0.4462], ["Si", 0.0, 0.8333, 0.4462], ["Si", 0.0, 0.3333, 0.4462], ["C", 1.0, 0.5, 0.4322], ["C", 0.1667, 0.8333, 0.4322], ["C", 0.0, 0.0, 0.4322], ["C", 0.1667, 0.3333, 0.4322], ["C", 0.3333, 0.6667, 0.4322], ["C", 0.3333, 0.1667, 0.4322], ["C", 0.5, 0.5, 0.4322], ["C", 0.6667, 0.8333, 0.4322], ["C", 0.5, 1.0, 0.4322], ["C", 0.6667, 0.3333, 0.4322], ["C", 0.8333, 0.6667, 0.4322], ["C", 0.8333, 0.1667, 0.4322], ["Si", 1.0, 0.5, 0.3896], ["Si", 0.1667, 0.8333, 0.3896], ["Si", 0.0, 0.0, 0.3896], ["Si", 0.1667, 0.3333, 0.3896], ["Si", 0.3333, 0.6667, 0.3896], ["Si", 0.3333, 0.1667, 0.3896], ["Si", 0.5, 0.5, 0.3896], ["Si", 0.6667, 0.8333, 0.3896], ["Si", 0.5, 1.0, 0.3896], ["Si", 0.6667, 0.3333, 0.3896], ["Si", 0.8333, 0.6667, 0.3896], ["Si", 0.8333, 0.1667, 0.3896], ["C", 0.1667, 0.6667, 0.3754], ["C", 0.3333, 0.0, 0.3754], ["C", 0.1667, 0.1667, 0.3754], ["C", 0.3333, 0.5, 0.3754], ["C", 0.5, 0.8333, 0.3754], ["C", 0.5, 0.3333, 0.3754], ["C", 0.6667, 0.6667, 0.3754], ["C", 0.8333, 0.0, 0.3754], ["C", 0.6667, 0.1667, 0.3754], ["C", 0.8333, 0.5, 0.3754], ["C", 0.0, 0.8333, 0.3754], ["C", 0.0, 0.3333, 0.3754], ["H", 0.1667, 0.6667, 0.3514], ["H", 0.3333, 0.0, 0.3514], ["H", 0.1667, 0.1667, 0.3514], ["H", 0.3333, 0.5, 0.3514], ["H", 0.5, 0.8333, 0.3514], ["H", 0.5, 0.3333, 0.3514], ["H", 0.6667, 0.6667, 0.3514], ["H", 0.8333, 0.0, 0.3514], ["H", 0.6667, 0.1667, 0.3514], ["H", 0.8333, 0.5, 0.3514], ["H", 0.0, 0.8333, 0.3514], ["H", 0.0, 0.3333, 0.3514], ["Si", 0.9977, 0.4972, 1.0], ["Si", 0.1704, 0.8361, 0.9991], ["Si", 0.0033, 0.0017, 0.0006], ["Si", 0.1687, 0.3309, 0.0007], ["Si", 0.332, 0.6632, 0.0015], ["Si", 0.3336, 0.167, 0.0022], ["Si", 0.4989, 0.4996, 0.0014], ["Si", 0.6605, 0.8275, 0.9993], ["Si", 0.4968, 0.9988, 0.999], ["Si", 0.6719, 0.3403, 0.9988], ["Si", 0.8323, 0.67, 0.0005], ["Si", 0.8373, 0.1667, 0.998], ["C", 0.1654, 0.6659, 0.013], ["C", 0.3343, 0.0005, 0.0147], ["C", 0.167, 0.1663, 0.0162], ["C", 0.3318, 0.4975, 0.0155], ["C", 0.4988, 0.8342, 0.0142], ["C", 0.503, 0.3342, 0.0136], ["C", 0.6659, 0.6664, 0.015], ["C", 0.8312, 0.9968, 0.0122], ["C", 0.6683, 0.1677, 0.0114], ["C", 0.8352, 0.5036, 0.0144], ["C", 0.0025, 0.8342, 0.0134], ["C", 0.0012, 0.3322, 0.0137], ["Si", 0.1661, 0.6665, 0.0562], ["Si", 0.3333, 0.9997, 0.0567], ["Si", 0.1665, 0.1666, 0.0574], ["Si", 0.3326, 0.4991, 0.0571], ["Si", 0.5, 0.8338, 0.0564], ["Si", 0.501, 0.3337, 0.0565], ["Si", 0.6664, 0.6667, 0.0568], ["Si", 0.8324, 0.9991, 0.0558], ["Si", 0.667, 0.1667, 0.0554], ["Si", 0.8335, 0.5007, 0.0565], ["Si", 0.0009, 0.8335, 0.0562], ["Si", 0.0002, 0.3329, 0.0563], ["C", 0.1667, 0.5, 0.0706], ["C", 0.3333, 0.8333, 0.0706], ["C", 0.1667, 1.0, 0.0706], ["C", 0.3333, 0.3333, 0.0706], ["C", 0.5, 0.6667, 0.0706], ["C", 0.5, 0.1667, 0.0706], ["C", 0.6667, 0.5, 0.0706], ["C", 0.8333, 0.8333, 0.0706], ["C", 0.6667, 1.0, 0.0706], ["C", 0.8333, 0.3333, 0.0706], ["C", 0.0, 0.6667, 0.0706], ["C", 0.0, 0.1667, 0.0706], ["Si", 0.1667, 0.5, 0.1132], ["Si", 0.3333, 0.8333, 0.1132], ["Si", 0.1667, 1.0, 0.1132], ["Si", 0.3333, 0.3333, 0.1132], ["Si", 0.5, 0.6667, 0.1132], ["Si", 0.5, 0.1667, 0.1132], ["Si", 0.6667, 0.5, 0.1132], ["Si", 0.8333, 0.8333, 0.1132], ["Si", 0.6667, 1.0, 0.1132], ["Si", 0.8333, 0.3333, 0.1132], ["Si", 0.0, 0.6667, 0.1132], ["Si", 0.0, 0.1667, 0.1132], ["C", 0.1667, 0.6667, 0.1274], ["C", 0.3333, 0.0, 0.1274], ["C", 0.1667, 0.1667, 0.1274], ["C", 0.3333, 0.5, 0.1274], ["C", 0.5, 0.8333, 0.1274], ["C", 0.5, 0.3333, 0.1274], ["C", 0.6667, 0.6667, 0.1274], ["C", 0.8333, 0.0, 0.1274], ["C", 0.6667, 0.1667, 0.1274], ["C", 0.8333, 0.5, 0.1274], ["C", 0.0, 0.8333, 0.1274], ["C", 0.0, 0.3333, 0.1274], ["Si", 0.1667, 0.6667, 0.1698], ["Si", 0.3333, 0.0, 0.1698], ["Si", 0.1667, 0.1667, 0.1698], ["Si", 0.3333, 0.5, 0.1698], ["Si", 0.5, 0.8333, 0.1698], ["Si", 0.5, 0.3333, 0.1698], ["Si", 0.6667, 0.6667, 0.1698], ["Si", 0.8333, 0.0, 0.1698], ["Si", 0.6667, 0.1667, 0.1698], ["Si", 0.8333, 0.5, 0.1698], ["Si", 0.0, 0.8333, 0.1698], ["Si", 0.0, 0.3333, 0.1698], ["C", 1.0, 0.5, 0.1838], ["C", 0.1667, 0.8333, 0.1838], ["C", 0.0, 0.0, 0.1838], ["C", 0.1667, 0.3333, 0.1838], ["C", 0.3333, 0.6667, 0.1838], ["C", 0.3333, 0.1667, 0.1838], ["C", 0.5, 0.5, 0.1838], ["C", 0.6667, 0.8333, 0.1838], ["C", 0.5, 1.0, 0.1838], ["C", 0.6667, 0.3333, 0.1838], ["C", 0.8333, 0.6667, 0.1838], ["C", 0.8333, 0.1667, 0.1838], ["Si", 1.0, 0.5, 0.2264], ["Si", 0.1667, 0.8333, 0.2264], ["Si", 0.0, 0.0, 0.2264], ["Si", 0.1667, 0.3333, 0.2264], ["Si", 0.3333, 0.6667, 0.2264], ["Si", 0.3333, 0.1667, 0.2264], ["Si", 0.5, 0.5, 0.2264], ["Si", 0.6667, 0.8333, 0.2264], ["Si", 0.5, 1.0, 0.2264], ["Si", 0.6667, 0.3333, 0.2264], ["Si", 0.8333, 0.6667, 0.2264], ["Si", 0.8333, 0.1667, 0.2264], ["C", 0.1667, 0.6667, 0.2406], ["C", 0.3333, 0.0, 0.2406], ["C", 0.1667, 0.1667, 0.2406], ["C", 0.3333, 0.5, 0.2406], ["C", 0.5, 0.8333, 0.2406], ["C", 0.5, 0.3333, 0.2406], ["C", 0.6667, 0.6667, 0.2406], ["C", 0.8333, 0.0, 0.2406], ["C", 0.6667, 0.1667, 0.2406], ["C", 0.8333, 0.5, 0.2406], ["C", 0.0, 0.8333, 0.2406], ["C", 0.0, 0.3333, 0.2406], ["H", 0.1667, 0.6667, 0.2646], ["H", 0.3333, 0.0, 0.2646], ["H", 0.1667, 0.1667, 0.2646], ["H", 0.3333, 0.5, 0.2646], ["H", 0.5, 0.8333, 0.2646], ["H", 0.5, 0.3333, 0.2646], ["H", 0.6667, 0.6667, 0.2646], ["H", 0.8333, 0.0, 0.2646], ["H", 0.6667, 0.1667, 0.2646], ["H", 0.8333, 0.5, 0.2646], ["H", 0.0, 0.8333, 0.2646], ["H", 0.0, 0.3333, 0.2646], ["O", 0.0942, 0.4264, 0.8522], ["Si", 0.3334, 0.918, 0.9399], ["O", 0.0607, 0.2108, 0.7814], ["O", 0.2695, 0.4435, 0.7013], ["O", 0.4774, 0.4825, 0.6515], ["O", 0.9253, 0.9485, 0.7614], ["O", 0.3885, 0.9565, 0.8369], ["O", 0.6265, 0.7956, 0.9627], ["O", 0.7681, 0.0225, 0.9131], ["O", 0.0118, 0.2605, 0.9069], ["O", 0.035, 0.6281, 0.7529], ["O", 0.2418, 0.3364, 0.8748], ["Si", 0.86, 0.1872, 0.9251], ["Si", 0.8408, 0.4326, 0.941], ["O", 0.884, 0.8422, 0.9156], ["O", 0.1144, 0.7855, 0.8154], ["O", 0.186, 0.1488, 0.9158], ["O", 0.8018, 0.2986, 0.9186], ["Si", 0.065, 0.1691, 0.6748], ["Si", 0.645, 0.2657, 0.7784], ["O", 0.818, 0.6718, 0.747], ["Si", 0.9528, 0.6755, 0.7285], ["O", 0.6956, 0.3705, 0.6526], ["Si", 0.4266, 0.0637, 0.7392], ["O", 0.4748, 0.9888, 0.9622], ["O", 0.6475, 0.7787, 0.7641], ["Si", 0.0312, 0.7009, 0.8448], ["Si", 0.9759, 0.4696, 0.7659], ["Si", 0.7527, 0.5098, 0.6779], ["O", 0.8036, 0.0226, 0.8042], ["O", 0.6724, 0.9991, 0.6962], ["O", 0.3461, 0.2998, 0.8222], ["Si", 0.3868, 0.7499, 0.7276], ["O", 0.0549, 0.4603, 0.7959], ["O", 0.3027, 0.6273, 0.6531], ["O", 0.3926, 0.1156, 0.7077], ["O", 0.6292, 0.1357, 0.7998], ["O", 0.9784, 0.4785, 0.9635], ["O", 0.0058, 0.0202, 0.6543], ["Si", 0.4344, 0.3832, 0.7904], ["O", 0.5089, 0.5172, 0.8623], ["O", 0.2395, 0.6725, 0.7078], ["O", 0.9691, 0.2031, 0.6985], ["O", 0.4602, 0.6268, 0.9149], ["Si", 0.6545, 0.8416, 0.691], ["O", 0.7632, 0.2657, 0.6955], ["O", 0.6665, 0.58, 0.9123], ["O", 0.1899, 0.5353, 0.9026], ["O", 0.9943, 0.3789, 0.7369], ["O", 0.9234, 0.0117, 0.8692], ["Si", 0.2811, 0.1083, 0.8935], ["Si", 0.468, 0.866, 0.8401], ["O", 0.6955, 0.3712, 0.9624], ["Si", 0.2594, 0.698, 0.8891], ["O", 0.7803, 0.839, 0.7104], ["O", 0.5, 0.7319, 0.7054], ["Si", 0.1283, 0.3854, 0.8848], ["Si", 0.8222, 0.6783, 0.928], ["O", 0.3209, 0.0412, 0.7666], ["O", 0.8878, 0.5494, 0.7016], ["O", 0.0366, 0.0025, 0.817], ["Tm", 0.1988, 0.9726, 0.6851], ["Si", 0.7904, 0.8068, 0.7461], ["O", 0.0457, 0.4565, 0.6773], ["Si", 0.2228, 0.5485, 0.6843], ["Si", 0.955, 0.0497, 0.791], ["O", 0.1755, 0.3093, 0.9639], ["Si", 0.9767, 0.4171, 0.8291], ["Si", 0.728, 0.0999, 0.8219], ["O", 0.59, 0.193, 0.7463], ["Si", 0.8092, 0.9168, 0.8953], ["Tm", 0.1534, 0.2822, 0.7398], ["O", 0.1688, 0.1572, 0.6998], ["O", 0.3884, 0.737, 0.8649], ["O", 0.4912, 0.5129, 0.9649], ["O", 0.1753, 0.0171, 0.865], ["O", 0.1908, 0.8503, 0.9622], ["O", 0.1341, 0.7187, 0.8735], ["O", 0.6352, 0.9899, 0.8484], ["O", 0.9322, 0.7733, 0.8552], ["O", 0.4309, 0.9138, 0.7338], ["Si", 0.4801, 0.648, 0.9505], ["O", 0.5368, 0.0502, 0.6538], ["O", 0.3512, 0.3368, 0.7589], ["Tm", 0.4093, 0.3396, 0.6883], ["O", 0.3698, 0.6598, 0.7583], ["O", 0.3278, 0.1666, 0.6522], ["O", 0.319, 0.1673, 0.9656], ["O", 0.8257, 0.6853, 0.9643], ["O", 0.3286, 0.796, 0.9185], ["O", 0.6228, 0.4774, 0.6992], ["Tm", 0.262, 0.0041, 0.811], ["Si", 0.3803, 0.3526, 0.8574], ["O", 0.8939, 0.5784, 0.9211], ["O", 0.0568, 0.8316, 0.7159], ["O", 0.9234, 0.5295, 0.8383], ["O", 0.4872, 0.5515, 0.7969], ["O", 0.4151, 0.2425, 0.8763], ["O", 0.8559, 0.1711, 0.9616], ["O", 0.1768, 0.8253, 0.6518], ["O", 0.0301, 0.0253, 0.9642], ["O", 0.6713, 0.7867, 0.8789], ["O", 0.809, 0.3923, 0.7742], ["Si", 0.5727, 0.6239, 0.8907], ["O", 0.8187, 0.1602, 0.65], ["Si", 0.4975, 0.6957, 0.783], ["Si", 0.0097, 0.9468, 0.8521], ["Si", 0.935, 0.3396, 0.7017], ["O", 0.3423, 0.6519, 0.9651], ["O", 0.5626, 0.3442, 0.7921], ["O", 0.3419, 0.0313, 0.9148], ["O", 0.1466, 0.3013, 0.651], ["Si", 0.177, 0.1652, 0.9512], ["O", 0.8222, 0.6474, 0.6538], ["Si", 0.6868, 0.1216, 0.674], ["O", 0.6678, 0.8235, 0.6549], ["O", 0.8471, 0.2553, 0.8341], ["O", 0.4835, 0.7906, 0.8092]]}, "definitions": "The barrier for holes is the channel's valence edge less the insulator's, and that for electrons is the insulator's conduction edge less the channel's. By our own rule, the glass's valence edge passes over one filled level for every 20 anions, which in oxides usually puts it 0.2 to 0.7 eV under the highest, and with nitrogen can put it further. Its conduction edge passes over up to as many empty levels that are spread over fewer than ten atoms.", "run_times": ["r²SCAN and HSE06 on the channel's crystal in our DFT code (8 atoms): 8 s on 16 vCPUs (Intel Xeon).", "melt, quench and vibrations of the glass with PET-MAD, 6 runs (115 atoms): 1,721 to 2,718 s each on 4 vCPUs (AMD EPYC).", "r²SCAN relaxation of the glass in our DFT code, 6 runs (115 atoms): 211 to 540 s each on 16 vCPUs (Intel Xeon).", "levels of the glass in our DFT code, once with HSE06 and twice with dielectric-dependent PBE0, 6 runs (115 atoms): 293 to 575 s each on 16 vCPUs (Intel Xeon).", "melt and quench of the insulator on the channel with PET-MAD, 10 runs (286 atoms): 1,356 to 2,663 s each on 16 vCPUs (AMD EPYC).", "r²SCAN relaxation of the stack in our DFT code, 10 runs (382 atoms): 235 to 576 s each on 16 vCPUs (Intel Xeon)."]}